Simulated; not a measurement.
{"formula": "CsPd2S3", "space_group": "R-3m", "property": "effective masses", "method": {"name": "r²SCAN+rVV10 without spin–orbit coupling or phonons, as the bare bands' conductivity masses, averaged over each edge's carriers at 300 K", "program": "The DFT code and BoltzTraP2 26.3.1", "known_error": "We have no test on bands as narrow as its holes', whose masses depend strongly on the functional, and whose real carriers often hop as small polarons, while in our tests the electrons' masses of 12 semiconductors were 8% off HSE06's."}, "notes": ["A carrier's mass is the harmonic mean over directions.", "The distance to the next band is the least at one k-point, among the states within 0.1 eV of the edge.", "Coordinates of k are in the reciprocal axes of the conventional cell.", "The remaining notes are on the crystal's structure and ground state.", "The gap in r²SCAN+rVV10 is typically 20 to 30% too narrow, by our tests."], "structure": {"cell": {"a": 6.98, "c": 21.165}, "sites": [["Cs", "6c", 0, 0, 0.1951], ["Pd", "3a", 0, 0, 0], ["Pd", "9e", 0.5, 0, 0], ["S", "18h", 0.1631, 0.8369, 0.6087]], "relaxed_in": "r²SCAN+rVV10", "starting_structure": "a calculated one from the Alexandria database"}, "values": {"electron_mass_mₑ": 0.51, "electron_masses_by_direction_mₑ": {"in the ab plane": 0.4, "along c": 1.2}, "electron_density_of_states_mass_mₑ": 1.2, "effective_density_of_conduction_states_at_300_K_per_cm3": 3.5e+19, "conduction_bottom_at": "zone-boundary point k = (0, 0.5, 1)", "distance_to_the_next_conduction_band_eV": 0.62, "hole_mass_mₑ": 3.2, "hole_masses_by_direction_mₑ": {"in the ab plane": 2.3, "along c": 12}, "hole_density_of_states_mass_mₑ": 11, "effective_density_of_valence_states_at_300_K_per_cm3": 9.3e+20, "valence_top_at": "zone-boundary point k = (0.5, 0, 0.5)", "distance_to_the_next_valence_band_eV": 0.0}, "ground_state": {"method": "r²SCAN+rVV10", "program": "dft", "energy_above_hull_meV_per_atom": 6, "magnetic_order": "none"}, "run_times": {"this_property": ["r²SCAN+rVV10 single point with band energies (12 atoms, 50 k-points, bands at 28 k-points): 25 s on 4 vCPUs (Intel Xeon).", "r²SCAN+rVV10 single point with band energies, 5 runs (12 atoms, 50 k-points): from 10 s (bands at 260 k-points) to 23 s (bands at 320 k-points) on 16 vCPUs, summing to 87 s.", "BoltzTraP2, band interpolation and Boltzmann transport (12 atoms, 7 bands, 689 irreducible k-points): 13 s on 4 vCPUs (AMD EPYC).", "Together these used 26 vCPU-minutes."]}}